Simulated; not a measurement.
{"formula": "La2FeAuC", "space_group": "P4/mmm", "property": "magnetic ground state among collinear orders", "method": {"name": "r²SCAN", "program": "dft", "known_error": "On metals of V to Ni other than oxides and halides in our tests, it told rightly whether a magnet has a net moment or is an antiferromagnet in 82 of 96, made strong magnets' net moments 14% too large on average, and gave moments to 13 of 22 that have no magnetic order. Its competing phases and elements may have used any of our builds. Put on one zero, their energies agreed within 0.13 meV per atom in nine of ten, but about one magnetic run in fifty ended in another state."}, "notes": ["The moments are spins alone, and a site's is that within a sphere whose radius is about 0.4 of its atom's shortest bond.", "The values with spin–orbit coupling rest on a further run, with no atom moved and the spins started along c. All the others leave it out.", "r²SCAN puts the magnetic metals Cr, Fe and Co too low in energy beside many of their compounds, so one that has been made can seem unstable, most of all where that element is among its competing phases.", "Plain r²SCAN's moments in the antiferromagnetic metals that we tested were about right where the measured ones are large, but 1 to 2 μB too high where those are about 2 μB or less. Plain r²SCAN also gives moments, small or large, to many metals that have no magnetic order."], "caution": "Some of these results are doubtful; see the notes after them.", "structure": {"cell": {"a": 5.359, "c": 3.776}, "sites": [["La", "2e", 0, 0.5, 0.5], ["Fe", "1a", 0, 0, 0], ["Au", "1c", 0.5, 0.5, 0], ["C", "1b", 0, 0, 0.5]], "relaxed_in": "r²SCAN", "starting_structure": "a calculated one from the Alexandria database"}, "values": {"magnetic_order": "antiferromagnetic", "kind_of_order_is_decided_in_this_method": true, "net_moment_μB_per_formula_unit": 0.0, "site_moments_μB": {"Fe": [2.11, -2.11], "Au": [0.03, -0.03]}, "with_spin_orbit": {"sizes_of_spin_moments_μB": {"Fe": 2.11}}, "without_it_on_the_same_k_points": {"sizes_of_spin_moments_μB": {"Fe": 2.11}}, "list_of_orders": [{"order": "the ground state's order (spins opposed in all of the Fe–Fe pairs at 3.73 Å and none at 5.38 Å)", "energy_meV_per_magnetic_atom": -249}, {"order": "spins opposed in all of the Fe–Fe pairs at 3.73 Å and 1/4 at 5.38 Å", "energy_meV_per_magnetic_atom": -230}, {"order": "spins opposed in all of the Fe–Fe pairs at 3.73 Å and 3/4 at 5.38 Å", "energy_meV_per_magnetic_atom": -214}, {"order": "spins opposed in all of the Fe–Fe pairs at 3.73 Å and half at 5.38 Å", "energy_meV_per_magnetic_atom": -213}, {"order": "parallel spins", "energy_meV_per_magnetic_atom": 0}]}, "ground_state": {"method": "r²SCAN", "program": "dft", "energy_above_hull_meV_per_atom": 55}, "notes_on_the_results": {"notes": ["By their coarse meshes of k-points, the list's energies can be several meV off.", "Spins are opposed in all of the Fe–Fe pairs at 3.78 Å and in none at 5.36 Å. The spins form alternating (001) layers, 3.8 Å apart.", "This is the lowest state found from 15 collinear starts. The list's distances and energies, per Fe, are from rougher runs with fewer k-points, on the structure relaxed from parallel spins. With the two compared states relaxed and with the full k-points, this state lies 250 meV per Fe below parallel spins. The list leaves out further states, from −210 up."]}}